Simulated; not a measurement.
{"formula": "Mn3CrTe4", "space_group": "P-3m1", "property": "magnetic ground state among collinear orders", "method": {"name": "r²SCAN", "program": "dft", "known_error": "On metals of V to Ni other than oxides and halides in our tests, it told rightly whether a magnet has a net moment or is an antiferromagnet in 82 of 96, made strong magnets' net moments 14% too large on average, and gave moments to 13 of 22 that have no magnetic order. Its competing phases and elements may have used any of our builds. Put on one zero, their energies agreed within 0.13 meV per atom in nine of ten, but about one magnetic run in fifty ended in another state."}, "notes": ["The moments are spins alone, and a site's is that within a sphere whose radius is about 0.4 of its atom's shortest bond.", "A label such as Mn1 counts that element's sites, in the structure's order.", "The values with spin–orbit coupling rest on a further run, with no atom moved and the spins started along c. All the others leave it out.", "r²SCAN can give a metal moments that are too large, or that the real one lacks, and can choose the wrong order.", "r²SCAN's large moments on Mn made several metals' volumes over 5% too large in our tests.", "r²SCAN puts the magnetic metals Cr, Fe and Co too low in energy beside many of their compounds, so this crystal's energy above the hull may be too high."], "caution": "Some of these results are doubtful; see the notes after them.", "values": {"magnetic_order": "ferrimagnetic", "kind_of_order_is_decided_in_this_method": true, "net_moment_μB_per_formula_unit": 1.0, "magnetisation_T": 0.061, "site_moments_μB": {"Mn1": -4.34, "Mn2": 4.36, "Cr": -3.64, "Te2": 0.12}, "spin_polarisation_at_fermi_level_percent": -100, "whole_band_gap_of_the_insulating_spin_eV": 0.81, "with_spin_orbit": {"sizes_of_spin_moments_μB": {"Mn": 4.35, "Cr": 3.64}, "net_spin_moment_μB_per_formula_unit": 0.97}, "without_it_on_the_same_k_points": {"sizes_of_spin_moments_μB": {"Mn": 4.35, "Cr": 3.64}, "net_spin_moment_μB_per_formula_unit": 1.0}, "list_of_orders": [{"order": "the ground state's order (spins opposed in all of the Cr–Mn2 pairs at 3.29 Å, all of the Mn1–Mn2 pairs at 3.32 Å, none of the Mn1–Mn1 pairs at 4.17 Å, all of the Cr–Mn2 pairs at 5.31 Å, all of the Mn1–Mn2 pairs at 5.33 Å and none of the Cr–Mn1 pairs at 6.61 Å)", "energy_meV_per_magnetic_atom": -76}, {"order": "spins opposed in half of the Cr–Mn2 pairs at 3.29 Å, all of the Mn1–Mn2 pairs at 3.32 Å, none of the Mn1–Mn1 pairs at 4.17 Å, half of the Cr–Mn2 pairs at 5.31 Å, all of the Mn1–Mn2 pairs at 5.33 Å and half of the Cr–Mn1 pairs at 6.61 Å", "energy_meV_per_magnetic_atom": -71}, {"order": "spins opposed in none of the Cr–Mn2 pairs at 3.29 Å, all of the Mn1–Mn2 pairs at 3.32 Å, none of the Mn1–Mn1 pairs at 4.17 Å, none of the Cr–Mn2 pairs at 5.31 Å, all of the Mn1–Mn2 pairs at 5.33 Å and all of the Cr–Mn1 pairs at 6.61 Å", "energy_meV_per_magnetic_atom": -65}, {"order": "parallel spins", "energy_meV_per_magnetic_atom": 0}, {"order": "Cr opposed to Mn (spins opposed in all of the Cr–Mn2 pairs at 3.29 Å, none of the Mn1–Mn2 pairs at 3.32 Å, none of the Mn1–Mn1 pairs at 4.17 Å, all of the Cr–Mn2 pairs at 5.31 Å, none of the Mn1–Mn2 pairs at 5.33 Å and all of the Cr–Mn1 pairs at 6.61 Å)", "energy_meV_per_magnetic_atom": 6.4}]}, "structure": {"cell": {"a": 4.117, "c": 13.09}, "sites": [["Mn", "1a", 0, 0, 0], ["Mn", "2c", 0, 0, 0.2528], ["Cr", "1b", 0, 0, 0.5], ["Te", "2d", "1/3", "2/3", 0.1263], ["Te", "2d", "1/3", "2/3", 0.6207]], "relaxed_in": "r²SCAN", "starting_structure": "a calculated one from the Materials Project"}, "ground_state": {"method": "r²SCAN", "program": "dft", "energy_above_hull_meV_per_atom": 77}, "notes_on_the_results": {"notes": ["By their coarse meshes of k-points, the list's energies can be several meV off.", "The polarisation is averaged over about 0.1 eV, and is negative since it favours the minority spin.", "Spins are opposed in all of the Cr–Mn2 pairs at 3.24 Å and in all of the Mn1–Mn2 pairs at 3.31 Å.", "This is the lowest state found from 16 collinear starts. The list's distances and energies, per Mn or Cr atom, are from rougher runs with fewer k-points, on the structure relaxed from parallel spins. With the two compared states relaxed and with the full k-points, this state lies 84 meV per Mn or Cr atom below parallel spins. The list leaves out further states, from −60 up.", "It is a half-metal, with its gap in the majority spin."]}}